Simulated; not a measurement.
{"material": "amorphous SiO₂/largely crystalline HfO₂ with an oxide layer of 50% Ti and 50% U", "family": "dipole layers between amorphous silica and largely crystalline hafnia", "design": {"dopant": "U", "codopant": "Ti", "share": 50}, "added_cations_1e14_per_cm2": {"Ti": 3.63, "U": 3.63}, "method": "Learned potentials made this structure. NEP89 quenched the two films, and PET-MAD relaxed them, and then, with every mass set to 25 u, melted the middle of the stack at 5000 K, held it at 3200 K for 4.5 ps, cooled it to 1400 K in 9 ps and then to 100 K, and relaxed it. r²SCAN at 500 eV (PAW, Γ point, dipole correction) then relaxed it for up to 12 steps, towards 0.12 eV/Å. Atoms tagged 0 stayed where the potentials put them, and those tagged 2 moved as one body. The undoped stacks' and crystalline oxides' values were calculated beforehand in the DFT code, with the same PAW files. A threshold shift is the vacuum step of a blank, which is the same stack with a layer of HfO₂, less this stack's.", "check_against_measurements": "This method missed its check: for six elements, differences between mean shifts were 0.32 V off, where 0.25 was allowed and predicting no change gives 0.44. That supports a large change's direction, and not its size. The other quantities are unchecked. Measured with Ti alone, in other stacks: about +0.25 V for 1 nm of its oxide (Maeng et al., Applied Physics Letters 96, 082905, 2010). No measured shift was compared for U.", "limits": "There is no silicon channel, gate metal or fixed charge, and the layer was put at the interface by hand. The potentials have no explicit long-range electrostatics. PET-MAD's energies favour large dipoles more than r²SCAN's do, so it probably exaggerates differences between layers. The slab's free faces can set its gap. The melt's height is fixed by an assumed volume for each oxide, which the added thickness mostly repeats.", "note": "This is one small glass. Its step scatters from glass to glass by 0.6 to 1.2 V, depending on the layer, so only the mean of many is a prediction. A state's shares are as the DFT code divides it among the atoms, and another division would give other shares.", "zero_of_the_shifts": "The blank only adds HfO₂ to HfO₂, which should shift nothing, yet its vacuum step lies 0.26 ± 0.05 V from that of the stack with no layer, for an unknown cause. So the zero of these shifts is unsure by about that much, and those from the blank were mostly more negative than the measured ones. This layer's mean shift is negative from the blank and positive from the stack with no layer, so the calculation doesn't show which way it moves a threshold.", "threshold_shift_of_all_cells_V": {"mean": -0.193, "standard_error": 0.068, "cells": 116, "mean_from_the_stack_with_no_layer": 0.072}, "r2SCAN": {"vacuum_step_hafnia_less_silica_eV": -0.516, "slab_gap_eV": 1.633, "highest_filled_state_shares": {"O": 0.95, "Si": 0.0, "Hf": 0.05, "Ti": 0.0, "U": 0.0}, "lowest_empty_state_shares": {"O": 0.14, "Si": 0.0, "Hf": 0.02, "Ti": 0.0, "U": 0.84}, "threshold_shift_V": -1.179, "largest_force_left_eV_per_angstrom": 0.068, "dopants": {"Ti": {"effective_coordination_number": 4.37, "oxygen_bond_angstrom": 1.866, "share_of_its_oxygens_on_Si": 0.2, "share_of_its_oxygens_on_Hf": 0.67}, "U": {"effective_coordination_number": 4.37, "oxygen_bond_angstrom": 2.005, "share_of_its_oxygens_on_Si": 0.0, "share_of_its_oxygens_on_Hf": 0.68}}, "Si_O_Si_bridges": 44, "oxygens_on_one_Si": 8, "O_O_bonds": 0}, "structure_from_the_learned_potentials": {"cell_angstrom": [10.5, 10.5, 30.0], "elements": "O O O O O Si Si O O O O O O O Si O O Si O O O Si Si Si Si O O Si O O O Si O Si O O O O O O O Si O O O Si O Si O O Si Si O O Si O Si O O Si Si O O O Si O Si O O Si O Si O O O O Hf Hf O Hf Hf O O O O O O O O Hf O O Hf Hf O Hf O Hf Hf O O O Hf O Hf Hf O Hf O Hf O O O O Hf O Hf Hf O Hf O Hf O Hf O O O O O O O O O O O O O O O Hf Hf Hf O O O O O Ti O O O O U Ti U O O O Ti U O Ti O O U O O O O O O O", "tags": "0001000011000001111000010111010011111001001001101011111011010011100111102112122122111112222121222111112112221121221212221112111222121122212121121111111111111111111111111111", "positions_angstrom": [[8.595, 2.858, 5.298], [7.49, 2.323, 7.608], [4.572, 2.184, 7.893], [4.022, 4.276, 12.515], [8.938, 7.068, 8.55], [7.246, 3.088, 6.199], [4.482, 1.883, 6.304], [7.182, 4.684, 6.482], [8.036, 3.074, 11.677], [3.985, 0.399, 9.81], [0.291, 10.341, 7.963], [3.583, 8.041, 5.846], [9.866, 8.601, 6.256], [5.073, 6.066, 6.41], [10.054, 2.414, 5.9], [10.224, 4.784, 11.661], [3.115, 1.698, 12.567], [4.806, 1.73, 9.446], [4.135, 2.805, 10.425], [5.875, 2.416, 5.619], [7.478, 7.368, 6.448], [3.532, 6.531, 6.45], [8.811, 2.454, 8.53], [3.671, 5.548, 11.585], [6.568, 6.095, 6.985], [8.999, 3.761, 9.426], [2.025, 9.096, 10.41], [1.258, 9.617, 19.152], [2.935, 6.519, 7.971], [3.494, 5.174, 10.012], [10.207, 0.818, 5.562], [3.209, 9.513, 6.434], [5.734, 2.423, 12.477], [6.655, 9.989, 13.432], [8.312, 5.243, 13.884], [0.582, 10.242, 12.229], [9.015, 1.151, 9.469], [2.65, 5.409, 5.637], [6.499, 6.269, 8.606], [6.349, 1.602, 10.051], [4.184, 0.282, 6.058], [2.167, 3.931, 6.178], [1.016, 5.782, 9.692], [8.343, 9.506, 8.075], [10.048, 2.59, 7.51], [7.684, 6.742, 9.608], [2.57, 9.552, 20.18], [9.527, 10.202, 8.972], [7.989, 5.637, 10.742], [0.786, 3.398, 5.474], [4.191, 2.755, 12.042], [0.597, 9.016, 11.188], [9.856, 9.283, 10.204], [4.516, 8.435, 10.143], [0.767, 6.004, 11.299], [2.064, 4.099, 7.812], [3.384, 9.425, 9.607], [7.589, 9.058, 14.417], [1.741, 9.798, 5.838], [8.848, 4.291, 10.935], [8.673, 8.107, 7.28], [3.147, 9.31, 8.036], [0.249, 7.497, 11.662], [4.91, 6.575, 11.816], [5.567, 7.971, 11.269], [3.262, 2.797, 5.773], [2.335, 5.307, 8.883], [7.015, 7.905, 10.521], [4.09, 8.108, 14.925], [6.956, 1.822, 11.569], [6.431, 4.905, 17.684], [0.245, 10.005, 6.372], [3.888, 2.674, 24.635], [2.518, 2.126, 19.924], [8.271, 9.38, 18.044], [1.446, 2.674, 24.696], [9.261, 0.907, 20.482], [2.596, 4.423, 24.27], [9.096, 7.923, 22.681], [9.308, 1.876, 15.932], [0.007, 6.172, 23.171], [9.136, 9.678, 24.632], [4.408, 4.736, 19.175], [2.645, 6.233, 20.655], [10.139, 6.22, 21.068], [7.896, 9.641, 20.683], [8.447, 3.852, 16.451], [9.136, 2.677, 24.634], [6.694, 2.675, 24.688], [2.595, 0.923, 24.269], [6.376, 0.926, 22.87], [5.894, 9.483, 16.836], [7.842, 4.425, 24.263], [3.139, 4.279, 20.594], [1.446, 9.671, 24.694], [0.009, 2.675, 23.165], [9.098, 0.931, 22.678], [8.699, 8.868, 16.137], [4.012, 0.914, 20.511], [4.775, 2.668, 21.05], [2.183, 5.959, 12.084], [4.094, 6.21, 16.869], [2.595, 7.922, 24.271], [10.15, 2.618, 21.119], [9.642, 4.453, 20.265], [5.257, 6.175, 23.161], [6.371, 4.426, 22.872], [7.842, 7.924, 24.263], [5.037, 0.385, 18.807], [5.413, 0.921, 16.326], [3.848, 0.926, 22.684], [9.644, 5.492, 18.383], [6.695, 6.176, 24.687], [3.888, 9.678, 24.641], [9.366, 8.003, 20.507], [3.847, 7.929, 22.684], [3.77, 7.805, 20.581], [7.845, 0.926, 24.261], [1.124, 0.924, 22.88], [0.011, 9.673, 23.165], [7.591, 4.331, 19.92], [7.464, 2.993, 18.273], [3.311, 4.01, 15.287], [5.258, 2.675, 23.162], [9.98, 10.402, 15.821], [5.726, 0.326, 14.437], [5.431, 2.602, 17.698], [1.122, 4.426, 22.884], [1.448, 6.172, 24.702], [3.891, 6.175, 24.638], [10.306, 9.736, 21.153], [6.696, 9.676, 24.689], [1.172, 4.183, 19.747], [7.498, 1.327, 19.533], [9.093, 4.431, 22.679], [3.844, 4.429, 22.681], [9.136, 6.174, 24.643], [9.549, 2.791, 18.74], [1.124, 7.919, 22.882], [1.701, 0.232, 16.149], [5.257, 9.676, 23.166], [6.271, 5.912, 19.486], [1.942, 9.586, 17.671], [6.373, 7.926, 22.872], [9.771, 7.263, 16.091], [3.452, 1.172, 16.246], [5.783, 5.5, 14.993], [1.083, 2.566, 18.801], [8.466, 2.375, 14.259], [5.155, 7.774, 19.015], [0.484, 4.614, 15.872], [0.458, 0.601, 19.207], [6.574, 9.545, 19.15], [1.695, 0.776, 13.261], [4.492, 4.331, 17.012], [0.726, 1.959, 16.942], [2.447, 3.512, 17.594], [7.409, 0.452, 12.307], [9.585, 5.513, 16.663], [7.127, 3.993, 14.424], [2.202, 10.023, 14.357], [1.748, 3.352, 15.841], [5.748, 8.948, 12.539], [0.289, 8.33, 19.156], [5.558, 7.569, 15.74], [5.1, 9.628, 21.015], [1.018, 1.935, 14.542], [7.614, 1.365, 16.814], [5.846, 2.867, 15.26], [7.216, 7.206, 16.519], [7.666, 7.312, 19.656], [5.224, 6.293, 21.125]]}, "structure_after_r2SCAN": {"cell_angstrom": [10.5, 10.5, 30.0], "elements": "O O O O O Si Si O O O O O O O Si O O Si O O O Si Si Si Si O O Si O O O Si O Si O O O O O O O Si O O O Si O Si O O Si Si O O Si O Si O O Si Si O O O Si O Si O O Si O Si O O O O Hf Hf O Hf Hf O O O O O O O O Hf O O Hf Hf O Hf O Hf Hf O O O Hf O Hf Hf O Hf O Hf O O O O Hf O Hf Hf O Hf O Hf O Hf O O O O O O O O O O O O O O O Hf Hf Hf O O O O O Ti O O O O U Ti U O O O Ti U O Ti O O U O O O O O O O", "tags": "0001000011000001111000010111010011111001001001101011111011010011100111102112122122111112222121222111112112221121221212221112111222121122212121121111111111111111111111111111", "positions_angstrom": [[8.595, 2.858, 5.298], [7.49, 2.323, 7.608], [4.572, 2.184, 7.893], [3.979, 4.264, 12.527], [8.938, 7.068, 8.55], [7.246, 3.088, 6.199], [4.482, 1.883, 6.304], [7.182, 4.684, 6.482], [8.057, 3.034, 11.674], [3.97, 0.388, 9.818], [0.291, 10.341, 7.963], [3.583, 8.041, 5.846], [9.866, 8.601, 6.256], [5.073, 6.066, 6.41], [10.054, 2.414, 5.9], [10.236, 4.764, 11.651], [3.15, 1.668, 12.654], [4.784, 1.722, 9.455], [4.096, 2.774, 10.451], [5.875, 2.416, 5.619], [7.478, 7.368, 6.448], [3.532, 6.531, 6.45], [8.811, 2.454, 8.53], [3.662, 5.532, 11.58], [6.568, 6.095, 6.985], [8.99, 3.759, 9.427], [2.031, 9.055, 10.405], [1.086, 9.529, 19.216], [2.935, 6.519, 7.971], [3.487, 5.14, 10.011], [10.207, 0.818, 5.562], [3.209, 9.513, 6.434], [5.74, 2.465, 12.49], [6.572, 9.973, 13.443], [8.224, 5.11, 13.831], [0.597, 10.221, 12.224], [9.013, 1.15, 9.467], [2.65, 5.409, 5.637], [6.499, 6.269, 8.606], [6.326, 1.604, 10.069], [4.184, 0.282, 6.058], [2.167, 3.931, 6.178], [1.013, 5.787, 9.684], [8.343, 9.506, 8.075], [10.048, 2.59, 7.51], [7.688, 6.733, 9.611], [2.391, 9.426, 20.246], [9.527, 10.202, 8.972], [7.99, 5.62, 10.738], [0.786, 3.398, 5.474], [4.175, 2.741, 12.069], [0.602, 8.997, 11.182], [9.865, 9.282, 10.199], [4.531, 8.421, 10.115], [0.761, 6.0, 11.291], [2.064, 4.099, 7.812], [3.386, 9.409, 9.605], [7.487, 9.04, 14.45], [1.741, 9.798, 5.838], [8.847, 4.274, 10.944], [8.673, 8.107, 7.28], [3.147, 9.31, 8.036], [0.227, 7.485, 11.66], [4.914, 6.546, 11.783], [5.562, 7.951, 11.252], [3.262, 2.797, 5.773], [2.335, 5.307, 8.883], [7.023, 7.893, 10.531], [3.91, 7.884, 14.711], [6.944, 1.818, 11.582], [6.328, 4.838, 17.756], [0.245, 10.005, 6.372], [3.715, 2.579, 24.738], [2.364, 2.0, 19.959], [7.968, 9.323, 17.98], [1.273, 2.578, 24.799], [9.104, 0.8, 20.59], [2.423, 4.328, 24.373], [8.923, 7.827, 22.784], [9.173, 1.776, 16.005], [-0.166, 6.077, 23.274], [8.964, 9.583, 24.735], [4.25, 4.684, 19.223], [2.495, 6.137, 20.752], [9.983, 6.121, 21.155], [7.728, 9.544, 20.736], [8.311, 3.783, 16.483], [8.963, 2.582, 24.737], [6.522, 2.58, 24.792], [2.422, 0.827, 24.372], [6.202, 0.83, 22.974], [5.454, 9.447, 16.865], [7.669, 4.329, 24.366], [3.002, 4.209, 20.676], [1.273, 9.576, 24.797], [-0.164, 2.579, 23.268], [8.925, 0.836, 22.781], [8.589, 8.739, 16.154], [3.826, 0.836, 20.633], [4.586, 2.592, 21.136], [2.182, 5.977, 12.066], [4.051, 6.203, 16.929], [2.422, 7.826, 24.374], [9.979, 2.521, 21.197], [9.51, 4.359, 20.345], [5.084, 6.08, 23.264], [6.198, 4.33, 22.975], [7.669, 7.829, 24.366], [4.89, 0.368, 18.94], [5.24, 0.884, 16.325], [3.675, 0.83, 22.787], [9.556, 5.363, 18.45], [6.522, 6.08, 24.79], [3.715, 9.582, 24.744], [9.206, 7.9, 20.61], [3.674, 7.834, 22.788], [3.622, 7.707, 20.689], [7.672, 0.83, 24.364], [0.951, 0.829, 22.983], [-0.162, 9.577, 23.268], [7.467, 4.245, 19.98], [7.325, 2.92, 18.327], [3.219, 3.983, 15.344], [5.085, 2.579, 23.266], [9.865, 10.296, 15.893], [5.607, 0.283, 14.434], [5.293, 2.535, 17.732], [0.949, 4.33, 22.987], [1.275, 6.077, 24.805], [3.718, 6.08, 24.741], [10.146, 9.64, 21.247], [6.523, 9.58, 24.792], [1.044, 4.068, 19.82], [7.365, 1.221, 19.568], [8.92, 4.335, 22.782], [3.671, 4.334, 22.784], [8.964, 6.079, 24.746], [9.418, 2.699, 18.77], [0.95, 7.824, 22.986], [1.555, 0.122, 16.178], [5.084, 9.58, 23.269], [6.142, 5.842, 19.572], [1.782, 9.522, 17.737], [6.2, 7.831, 22.976], [9.573, 7.082, 16.115], [3.271, 1.165, 16.25], [5.744, 5.487, 15.004], [0.937, 2.46, 18.856], [8.367, 2.281, 14.324], [5.021, 7.697, 19.152], [0.393, 4.422, 15.919], [0.286, 0.51, 19.295], [6.371, 9.495, 19.224], [1.707, 0.711, 13.3], [4.38, 4.297, 17.07], [0.618, 1.843, 16.998], [2.361, 3.433, 17.647], [7.345, 0.438, 12.334], [9.517, 5.342, 16.729], [7.017, 3.917, 14.43], [2.128, 9.925, 14.4], [1.701, 3.198, 15.889], [5.699, 8.926, 12.53], [0.057, 8.283, 19.19], [5.36, 7.556, 15.658], [4.938, 9.546, 21.098], [0.962, 1.803, 14.584], [7.456, 1.302, 16.843], [5.715, 2.849, 15.301], [6.953, 7.299, 16.57], [7.545, 7.228, 19.693], [5.081, 6.175, 21.217]]}, "run_times": ["melt and quench of 2 cells with the learned potential PET-MAD, 64 runs (172 atoms): 2,239 to 7,518 s each on 4 vCPUs (AMD EPYC, Intel Xeon).", "r²SCAN relaxation, 127 runs (172 atoms): 419 to 7,161 s each on 16 vCPUs (AMD EPYC, Intel Xeon).", "HSE06 single point, 3 runs (172 atoms): 728 to 854 s each on 16 vCPUs (AMD EPYC)."]}